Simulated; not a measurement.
{"formula": "LaCrOSe2", "space_group": "C2/m", "property": "relaxed structure and formation energy", "method": {"name": "r²SCAN", "program": "dft", "known_error": "On magnetic metals in our tests, it missed measured formation enthalpies by 0.08 eV per atom and volumes by 2% on average. Its competing phases and elements may have used any of our builds. Put on one zero, their energies agreed within 0.13 meV per atom in nine of ten, but about one magnetic run in fifty ended in another state."}, "notes": ["A learned potential took the relaxation's first steps, and DFT finished it. No distortion of lower symmetry was looked for, except any that an order of spins or orbitals brings, so the crystal may be unstable against one.", "The hull is built from a list of measured and predicted phases of these elements, in the same method. Most of those were relaxed by a learned potential and then loosely by DFT, which in a few left the potential's cell as it was.", "In our tests the cohesive energies of 22 transition metals missed by 0.4 eV per atom on average, and a compound carries its elements' errors in proportion.", "A label such as Cr1 counts that element's sites, in the structure's order.", "The relaxed crystal is itself among the listed phases, one from the Materials Project.", "r²SCAN can give a metal moments that are too large, or that the real one lacks, and can choose the wrong order."], "caution": "Some of these results are doubtful; see the notes after them.", "values": {"formation_energy_eV_per_atom": -2.158, "energy_above_hull_meV_per_atom": 8, "cohesive_energy_eV_per_atom": 5.22, "band_gap_eV": 0.0, "states_at_fermi_level_per_eV_per_atom": 0.07, "unenhanced_sommerfeld_coefficient_mJ_per_K2_per_mol_of_atoms": 0.17, "density_g_per_cm3": 6.32, "volume_Å3_per_atom": 19.16, "magnetic_order": "antiferromagnetic", "kind_of_order_is_decided_in_this_method": false, "net_moment_μB_per_formula_unit": 0.0, "dimensions_of_bonding": 3, "is_polar": false, "nearest_neighbours_Å": {"Cr–O": 1.99, "La–O": 2.39, "Cr–Se": 2.55}, "neighbours": {"La": "3 O (2 at 2.39 and 1 at 2.47 Å) and 6 Se at 3.19 to 3.31 Å [1 more Se at 3.92 Å]", "Cr1": "6 Se (4 at 2.55 and 2 at 2.57 Å) [CrSe₆ octahedron, angles 81 to 99°]", "Cr2": "2 O at 1.99 Å (180° apart) and 4 Se at 2.60 Å [CrO₂Se₄ octahedron, angles 83 to 97°]", "O": "1 Cr at 1.99 Å and 3 La (2 at 2.39 and 1 at 2.47 Å)", "Se1": "3 Cr (1 at 2.57 and 2 at 2.60 Å) and 3 La (1 at 3.23 and 2 at 3.31 Å)", "Se2": "2 Cr at 2.55 Å (99° apart) and 3 La (1 at 3.19 and 2 at 3.20 Å)"}, "shortest_distances_of_other_pairs_Å": {"La–Cr": 3.61, "La–La": 3.83, "Cr–Cr": 3.89}, "lowest_mixture_of_other_formulas": [{"formula": "LaCrSe3", "space_group": "Pnma", "share_of_atoms": 0.667, "formation_energy_eV_per_atom": -1.604, "structure_is_from": "the Materials Project"}, {"formula": "LaCrO3", "space_group": "Pnma", "share_of_atoms": 0.333, "formation_energy_eV_per_atom": -3.185, "structure_is_from": "the Materials Project"}], "energy_above_that_mixture_meV_per_atom": -28}, "structure": {"cell": {"a": 11.832, "b": 3.889, "c": 8.331, "beta": 89.87}, "sites": [["La", "4i", 0.2279, 0, 0.3043], ["Cr", "2a", 0, 0, 0], ["Cr", "2d", 0, 0.5, 0.5], ["O", "4i", 0.3362, 0, 0.5567], ["Se", "4i", 0.0452, 0, 0.6975], ["Se", "4i", 0.3621, 0, 0.9717]], "relaxed_in": "r²SCAN", "before_relaxation": {"source": "a calculated one from the Materials Project", "space_group": "C2/m", "cell": {"a": 11.883, "b": 3.931, "c": 8.42, "beta": 90.16}, "sites": [["La", "4i", 0.2281, 0, 0.307], ["Cr", "2a", 0, 0, 0], ["Cr", "2d", 0, 0.5, 0.5], ["O", "4i", 0.3337, 0, 0.5586], ["Se", "4i", 0.047, 0, 0.6988], ["Se", "4i", 0.3598, 0, 0.9717]]}}, "notes_on_the_results": {"notes": ["The states at the Fermi level are averaged over about 0.1 eV. Its bands overlap so little that this average may be what gives it most of them, so they and the Sommerfeld coefficient are only rough.", "Through its 3 O and 6 Se, La shares faces with 2 La and 2 Cr, edges with 4 La and 4 Cr, and corners with 4 La and 4 Cr. Through its 6 Se, Cr1 shares faces with 2 La, edges with 4 La and 2 Cr, and corners with 4 La and 4 Cr (Cr–Se–Cr 125°). Through its 2 O and 4 Se, Cr2 shares faces with 2 La, edges with 4 La and 2 Cr, and corners with 4 La and 4 Cr (Cr–Se–Cr 125°).", "The formation energy is relative to double hcp La, antiferromagnetic bcc Cr, O₂ molecules and trigonal Se.", "The crystal lies 8 meV per atom above another structure of this formula, one from the Materials Project in space group Pnma. That structure has a formation energy of −2.167 eV per atom and 19.5 Å³ per atom, and is listed with 20 atoms in its primitive cell. On its own mesh of k-points, that structure's gap is 1.0 eV in r²SCAN (a full calculation may find another magnetic order, and a gap that differs by about 1 eV).", "The magnetic order is undecided, since the lowest states are too close to rank with confidence.", "It has no gap, as the valence and conduction bands overlap, by at least 0.15 eV.", "Its bands, in r²SCAN, touch or overlap only slightly, and that functional can close a real gap."]}, "run_times": {"relaxation_and_ground_state": ["The learned potential PET-OMat, first guess at the structure, which DFT may not use (10 atoms): 9 s on 4 vCPUs (AMD EPYC).", "r²SCAN single point, 2 runs (10 atoms): 16 s (162 k-points, light settings) and 20 s (48 k-points, spin-polarised) on 4 vCPUs (Intel Xeon).", "r²SCAN single point, 15 runs (spin-polarised): from 8 s (10 atoms, 162 k-points, light settings) to 63 s (20 atoms, 120 k-points, light settings) on 16 vCPUs (Intel Xeon), summing to 5.8 min.", "r²SCAN relaxation (10 atoms, 240 k-points, spin-polarised, 5 steps): 24 s on 16 vCPUs (Intel Xeon).", "r²SCAN single point with band energies, 2 runs (20 atoms, 216 k-points, spin-polarised): 43 s (bands at 26 k-points) and 2.4 min (bands at 180 k-points) on 16 vCPUs (Intel Xeon).", "Together these used 2.5 vCPU-hours."]}}